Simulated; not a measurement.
{"formula": "RbCeGaS4", "space_group": "P2_1/m", "property": "refractive index and optical absorption", "method": {"name": "r²SCAN+rVV10 by independent particles, moved to HSE06's gap, without excitons, local fields, phonons or spin–orbit coupling", "program": "dft", "known_error": "In our tests on 54 crystals with direct gaps over 1.2 eV, it missed the refractive index measured below the gap by 3% on average, while Abbe numbers were about a quarter too high, and absorption near the edge was often only half the measured."}, "notes": ["The onsets share the error of HSE06's gap. In our three tests on gaps that end in an empty f level, HSE06 without spin–orbit coupling lay 0 to 1.1 eV above the measured optical gap.", "The remaining notes are on the crystal's structure and ground state.", "r²SCAN leaves the 4f electron of trivalent Ce at the Fermi level, which can make an insulator a metal. A partly filled 4f shell has several states in r²SCAN, and a calculation can end in one that is up to 0.1 eV per atom above the lowest."], "caution": "Some of these results are doubtful; see the notes after them.", "structure": {"cell": {"a": 6.463, "b": 6.553, "c": 8.98, "beta": 109}, "sites": [["Rb", "2e", 0.2479, 0.25, 0.4439], ["Ce", "2e", 0.2647, 0.25, 0.9448], ["Ga", "2e", 0.7217, 0.25, 0.8287], ["S", "2e", 0.921, 0.25, 0.668], ["S", "2e", 0.9455, 0.25, 0.081], ["S", "4f", 0.4812, 0.5114, 0.7964]], "relaxed_in": "r²SCAN+rVV10", "starting_structure": "a calculated one from the Alexandria database"}, "values": {"refractive_index_at_long_wavelengths": 2.61, "electronic_permittivity": 6.81, "refractive_index_at_589_nm": 3.01, "refractive_index_at_589_nm_by_polarisation": {"nearly perpendicular to the ab plane": 2.74, "along b": 3.24, "at 9° from a": 3.13}, "birefringence_at_long_wavelengths": 0.342, "birefringence_at_589_nm": 0.508, "abbe_number": null, "onset_of_direct_absorption_at_1_per_μm_eV": 1.32, "onset_above_band_gap_eV": 0.01, "onset_of_direct_absorption_at_10_per_μm_eV": 1.94, "direct_absorption_at_589_nm_per_μm": 17, "efficiency_of_an_ideal_solar_cell_0.5_μm_thick_by_direct_absorption_percent": 33.1}, "ground_state": {"method": "r²SCAN+rVV10", "program": "dft", "energy_above_hull_meV_per_atom": 71, "magnetic_order": "none"}, "notes_on_the_results": {"notes": ["Every transition is moved up by 0.79 eV, which makes the least direct gap 1.31 eV, as in HSE06. That is also its band gap.", "The transition across r²SCAN+rVV10's least direct gap, at Γ, is weak: its Kane energy 2|p|²/m is 0.14 eV, as a mean over polarisations. No transition at that point up to 3.0 eV higher has a mean Kane energy of 1 eV.", "Some polarisation reaches 1 per μm at 1.31 eV, and at 1.77 eV all of them do, a spread of 0.45 eV. The first polarisation lies along a and the last perpendicular to the ab plane, 87° apart.", "Up to 8 eV, the mean ε₂, smoothed by 0.1 eV, has peaks of 6.2 at 2.4 eV and 8.3 at 7.4 eV.", "Light of 589 nm lies above the direct gap, so the index there is the real part of a complex one, which we haven't tested and which can change fast with the wavelength. The mean index doesn't rise from 656 nm to 486, where it is 2.91 and 2.41, so it has no Abbe number.", "Sunlight (AM1.5G) offers 35.6 mA/cm² above the band gap of 1.31 eV, of which a film 500 nm thick on a mirror, with no reflection at its front, absorbs 35.3. With only the radiative loss of a perfect absorber with that gap, a film's efficiency would be 33.1%. That is as uncertain as the absorption near the edge.", "The shift exceeds the gap that it corrects, so the strength of the absorption near the edge is uncertain. r²SCAN+rVV10 misplaces the f levels of Ce, so the transitions from or to them are unreliable.", "Spin–orbit coupling, which is left out, narrows the band gap by 0.10 eV, and may move the onsets by as much.", "The remaining notes are on the crystal's structure and ground state.", "At its size, the gap in r²SCAN+rVV10 is typically 20 to 40% too narrow, by our tests, and can be under half the real one.", "Its Ce comes out tetravalent, with no moment, which is doubtful in a compound without N, O, F or Cl: in our tests Ce was trivalent in all 30 such compounds that had a gap and a measured structure, though most of their formulas ask for that. So the real crystal, if it exists, may have moments on Ce, and then a narrower gap or none, whatever the method's usual error."]}, "run_times": {"this_property": ["HSE06 single point with band energies (14 atoms, 54 k-points, bands at 7 k-points): 3.4 min on 32 vCPUs (Intel Xeon).", "r²SCAN+rVV10 single point with independent-particle optics (14 atoms, 96 k-points, 148 bands, k·p interpolation between the k-points): 55 s on 16 vCPUs (Intel Xeon).", "r²SCAN+rVV10 single point with independent-particle optics (14 atoms, 96 k-points, 1 k-point for the optics, 46 empty bands): 25 s on 16 vCPUs (Intel Xeon).", "Together these used 2.2 vCPU-hours."]}}